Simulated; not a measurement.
{"formula": "LaAs", "space_group": "Pm-3m", "property": "optical response and colour of a metal", "method": {"name": "r²SCAN+rVV10", "program": "dft", "known_error": "In our tests on 21 metals, its reflectance near 633 nm missed the measured one by 4 percentage points in the median, but by 19 to 28 in copper, TiN and AuAl₂, and in an earlier test by 38 in VN."}, "notes": ["The spectrum is that of independent particles, without local fields or spin–orbit coupling. The free electrons' damping isn't calculated, but taken as 0.1 eV. The transitions between bands are smeared by 0.1 eV, and their lifetimes, which would smooth peaks and dips, are left out.", "A reflectance is a flat surface's at normal incidence, and the colour is that of its mirror reflection in daylight. They and ε are means over polarisations. The film is free-standing and has that mean ε, and the sunlight is AM1.5G. The sphere is far smaller than the wavelength, and a value for a range is a mean over photon energy.", "r²SCAN+rVV10 misplaces the f levels of La, so the transitions from or to them are unreliable.", "The lowest plasmon is taken as the first energy at which ε₁ rises through zero with an ε₂ under 2, or under 5 if that zero is sharp. The strongest peak of energy loss can lie far higher. Over 8 eV ε₁ often grazes zero, so the plasmon can be many eV wide, and another zero could have counted. Its energy hasn't been tested against measurement.", "The remaining notes are on the crystal's structure and ground state.", "A real form can lie above another if it is made at high pressure or temperature. DFT can also misrank two forms, as r²SCAN puts rutile above anatase, and hcp Co above bcc."], "values": {"unscreened_plasma_energy_of_free_electrons_eV": 2.35, "lowest_plasmon_eV": 8.05, "interband_onset_eV": null, "reflectance_percent": {"450 nm": 52, "550 nm": 41, "633 nm": 33, "650 nm": 32}, "permittivity_at_633_nm": {"ε1": 13, "ε2": 4.1}, "interband_ε2": {"0.5 eV": 16, "0.75 eV": 17, "1 eV": 12, "1.25 eV": 9.3, "1.5 eV": 6.2, "2 eV": 4.1, "3 eV": 21, "5 eV": 14}, "colour_CIELAB": {"L*": 70, "a*": -3, "b*": -12, "C*": 12}, "sunlight_absorbed_by_an_opaque_piece_percent": 61, "daylight_through_a_10_nm_film_percent": 39, "absorption_of_a_small_sphere_in_water_um2_per_um3": {"400 to 700 nm": 6.0, "700 to 1350 nm": 6.2}, "mean_interband_ε2_from_800_to_2500_nm": 12}, "structure": {"cell": {"a": 3.726}, "sites": [["La", "1a", 0, 0, 0], ["As", "1b", 0.5, 0.5, 0.5]], "relaxed_in": "r²SCAN+rVV10", "starting_structure": "a calculated one from the Materials Project"}, "ground_state": {"method": "r²SCAN+rVV10", "program": "dft", "energy_above_hull_meV_per_atom": 382, "magnetic_order": "none"}, "notes_on_the_results": {"notes": ["The mean ε₁ first rises through zero at 0.51 eV, but with an ε₂ of 20 that is too damped to count as a plasmon. The lowest zero that is sharp, or has little loss, is the plasmon at 8.05 eV.", "Up to 8 eV, the mean ε₂ of the transitions between bands has local peaks of 27 at 2.8 eV and 16 at 3.8 eV. It is already over 1 at 0.3 eV, the lowest energy that is looked at, so no onset is given. A clear window, in which it stays under 1 just above the plasmon, is looked for only where the plasmon lies under 5 eV.", "Between 0.5 and 5 eV, a small sphere of it in water absorbs with its most prominent peak at 1.38 eV, where its cross-section for each volume is 7.3 μm² per μm³ and ε is 6.4 + 8.1i. By 5 eV that cross-section has risen further, to 39. The sphere's plasmon needs ε₁ near −3.5 and a small ε₂.", "The remaining notes are on the crystal's structure and ground state.", "The crystal's relaxation began in space group P4/mmm with 2 atoms in the primitive cell, and ended within 0.03 Å of the higher symmetry of space group Pm-3m.", "The crystal lies 382 meV per atom above another structure of this formula, a measured one (COD 1527913) in space group Fm-3m."]}, "run_times": {"this_property": ["r²SCAN+rVV10 single point with independent-particle optics (2 atoms, 1,024 k-points, 42 bands, k·p interpolation between the k-points): 23 s on 4 vCPUs (AMD EPYC)."]}}